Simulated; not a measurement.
{"material": "SrZr₀.₂₅Hf₀.₇₅O₃/PbZrO₃ on SrZr₀.₂₅Hf₀.₇₅O₃(001)", "family": "junctions of perovskite oxides", "design": {"substrate": "SrZr0.25Hf0.75O3", "face": "001", "first": "SrZr0.25Hf0.75O3", "second": "PbZrO3"}, "junction": "SrZr₀.₂₅Hf₀.₇₅O₃/PbZrO₃ on SrZr₀.₂₅Hf₀.₇₅O₃(001)", "structure": "perovskite", "substrate": "SrZr₀.₂₅Hf₀.₇₅O₃", "face": "(001)", "method": {"program": "dft", "version": "0.2.0 for most permittivities and relaxations of superlattices", "settings": "PAW at 520 eV. Each layer is relaxed in r²SCAN as a strained bulk crystal. Its band edges are those of a dielectric-dependent hybrid, which is PBE0 with its share of exact exchange set once to the inverse of the layer's electronic permittivity in r²SCAN. r²SCAN adds the shifts from a finer k-mesh and from spin–orbit coupling. The potentials at the atoms of an r²SCAN superlattice line up the two layers, whose middles are held while the interfaces relax, and the barriers are the mean of its two interfaces'."}, "check_against_measurements": {"summary": "The barrier for holes was compared with five measured junctions (Schafranek et al., 2011; Treske et al., 2015; Baniecki et al., 2017; Kim et al., 2019; Hoffmann et al., 2026), which are too few for a verdict. Two of the five are photoemission values that their authors think 0.3 and 0.4 eV too small, and two more junctions were left out since laboratories disagree. Its mean error was 0.58 eV in a value, more than the measured values' mean size of 0.34 eV, and 0.43 eV in a change between two junctions, which beats predicting no change (0.73 eV) only through one of the five. Two barriers calculated as 1.1 eV were measured as 0.16 and 0.30 eV, and one calculated as −0.54 eV as 0.15 eV. HSE06, which hadn't been chosen beforehand, did better on the same five, with 0.37 eV in a value and 0.16 eV in a change. The barrier for electrons did worse than predicting no change, with a mean error of 1.2 eV on six junctions, whose values were derived from valence offsets and gaps, or from tunnelling fits that their authors call underestimates (Kim et al., 2017 and 2019; Cho et al., 2021). Alloys and the gaps are unchecked.", "properties": {"barrier for holes": {"bar": "missed, with too few cases, an error in a change of 0.43 eV, against a bar of 0.35 and 0.73 for predicting no change, and an error in a value of 0.58 eV, against a bar of 0.17", "least_change_taken_as_resolved": "0.75 eV"}}, "failed": {"barrier for electrons": "an error in a change of 0.83 eV, against a bar of 0.13 and 0.27 for predicting no change"}}, "warnings": "An alloy is one small ordered cell, the interfaces are undoped, and the atoms don't vibrate. Whether a layer could be grown, or would relax its strain, separate or take another structure, is untested. Each bulk layer keeps a centre of inversion, so a ferroelectric is calculated unpolarised. The superlattice's free planes can polarise. In five junctions with a titanate, barring their moves in the plane changed the r²SCAN line-up by up to 0.05 eV. Relaxed in the DFT code's r²SCAN, eleven alloys' lattice constants lay from 0.1% below to 0.8% above the interpolated ones, so an alloy's strains can be out by that much. Two B cations in equal amounts are in rock-salt order, whose gap may be far from a random alloy's. The layers share an AO plane at one interface and a BO₂ plane at the other, and the barriers are the mean of the two. Those planes leave no charge even where the cations' valences differ, so any electron gas is left out.", "definitions": "The barrier for electrons is the second layer's conduction edge less the first's, and that for holes is the first's valence edge less the second's. Of the four methods, the last is the result, and the only one that the check against measurements speaks of. The substrate only sets the lattice in the plane. Strain is positive under tension, against a lattice that in an alloy is interpolated linearly between calculated ones.", "barriers_from_the_first_layer_into_the_second_eV": {"r²SCAN": {"electrons": -0.631, "holes": -0.751}, "HSE06": {"electrons": -0.817, "holes": -1.04}, "dielectric-dependent hybrid": {"electrons": -1.039, "holes": -1.394}, "that hybrid with spin–orbit coupling": {"electrons": -1.391, "holes": -1.346}}, "calculated_alignment": "straddling (type I)", "layers": [{"material": "SrZr₀.₂₅Hf₀.₇₅O₃", "is_an_ordered_model_of_an_alloy": true, "strains_along_the_cell_vectors_in_the_plane_percent": [0.0, 0.0], "principal_strains_in_the_plane_percent": [0.0, 0.0], "strain_along_the_growth_percent": -0.09, "mean_bonds_A": {"Zr–O": 2.096, "Hf–O": 2.083}, "mean_B_O_B_angles_degrees": {"in the plane": 157.5, "across the plane": 156.9}, "electronic_permittivity_r2scan": 4.12, "share_of_exact_exchange": 0.243, "orbitals_of_the_edges_r2scan": {"valence": {"O 2p": 0.981, "Hf 5p": 0.007, "Hf 4f": 0.007}, "conduction": {"O 2p": 0.024, "Zr 4d": 0.425, "Hf 5d": 0.549}}, "gap_eV": {"r²SCAN": 4.602, "HSE06": 5.651, "dielectric-dependent hybrid": 6.347, "that hybrid with spin–orbit coupling": 6.275}, "structure_before_relaxing_A": {"symbols": ["O", "O", "O", "O", "O", "O", "O", "O", "O", "O", "O", "O", "Zr", "Hf", "Hf", "Hf", "Sr", "Sr", "Sr", "Sr"], "cell": [[5.788, 0.0, 0.0], [0.0, 5.788, 0.0], [0.0, 0.0, 8.185]], "positions": [[1.3023, 1.5917, -0.204637], [4.1963, 1.3023, 0.204637], [1.5917, 4.4857, -0.204637], [4.4857, 4.1963, 0.204637], [0.289383, 0.0, 2.04625], [2.604617, 2.894, 2.04625], [1.3023, 1.5917, 4.297137], [4.1963, 1.3023, 3.887863], [1.5917, 4.4857, 4.297137], [4.4857, 4.1963, 3.887863], [-0.289383, 0.0, 6.13875], [3.183383, 2.894, 6.13875], [0.0, 0.0, 0.0], [2.894, 2.894, 0.0], [0.0, 0.0, 4.0925], [2.894, 2.894, 4.0925], [2.894, 0.0, 2.04625], [0.0, 2.894, 2.04625], [2.894, 0.0, 6.13875], [0.0, 2.894, 6.13875]]}, "structure_after_relaxing_A": {"symbols": ["O", "O", "O", "O", "O", "O", "O", "O", "O", "O", "O", "O", "Zr", "Hf", "Hf", "Hf", "Sr", "Sr", "Sr", "Sr"], "cell": [[5.788, 0.0, 0.0], [0.0, 5.788, 0.0], [-0.001025, -0.002255, 8.177952]], "positions": [[1.249193, 1.653652, 7.873502], [4.131787, 1.248306, 0.302326], [1.655188, 4.53744, 7.875626], [4.537782, 4.132093, 0.304449], [0.410017, 0.091399, 2.053233], [2.48799, 2.98133, 2.045475], [1.266221, 1.627263, 4.392434], [4.160243, 1.26514, 3.787833], [1.626732, 4.520606, 4.390119], [4.520754, 4.158482, 3.785517], [5.376959, -0.093654, 6.124718], [3.298985, 2.804415, 6.132477], [0.0, 0.0, -0.0], [2.894, 2.894, 0.0], [-0.000512, -0.001127, 4.088976], [2.893488, 2.892873, 4.088976], [2.925196, -0.153431, 2.050136], [-0.031268, 2.741704, 2.050839], [2.861779, 0.151176, 6.127816], [0.030243, 3.044041, 6.127113]]}}, {"material": "PbZrO₃", "is_an_ordered_model_of_an_alloy": false, "strains_along_the_cell_vectors_in_the_plane_percent": [-0.99, -0.99], "principal_strains_in_the_plane_percent": [-0.99, -0.99], "strain_along_the_growth_percent": 0.89, "mean_bonds_A": {"Zr–O": 2.102}, "mean_B_O_B_angles_degrees": {"in the plane": 155.9, "across the plane": 159.1}, "electronic_permittivity_r2scan": 5.94, "share_of_exact_exchange": 0.168, "orbitals_of_the_edges_r2scan": {"valence": {"O 2p": 0.762, "Pb 6s": 0.231}, "conduction": {"O 2s": 0.146, "O 2p": 0.092, "Zr 4s": 0.011, "Zr 5s": 0.013, "Zr 4d": 0.056, "Pb 6p": 0.68}}, "gap_eV": {"r²SCAN": 3.22, "HSE06": 3.794, "dielectric-dependent hybrid": 3.914, "that hybrid with spin–orbit coupling": 3.538}, "structure_before_relaxing_A": {"symbols": ["O", "O", "O", "O", "O", "O", "O", "O", "O", "O", "O", "O", "Zr", "Zr", "Zr", "Zr", "Pb", "Pb", "Pb", "Pb"], "cell": [[5.788, 0.0, 0.0], [0.0, 5.788, 0.0], [0.0, 0.0, 8.316606]], "positions": [[1.3023, 1.5917, -0.207928], [4.1963, 1.3023, 0.207928], [1.5917, 4.4857, -0.207928], [4.4857, 4.1963, 0.207928], [0.289383, 0.0, 2.079151], [2.604617, 2.894, 2.079151], [1.3023, 1.5917, 4.36623], [4.1963, 1.3023, 3.950375], [1.5917, 4.4857, 4.36623], [4.4857, 4.1963, 3.950375], [-0.289383, 0.0, 6.237454], [3.183383, 2.894, 6.237454], [0.0, 0.0, 0.0], [2.894, 2.894, 0.0], [0.0, 0.0, 4.158303], [2.894, 2.894, 4.158303], [2.894, 0.0, 2.079151], [0.0, 2.894, 2.079151], [2.894, 0.0, 6.237454], [0.0, 2.894, 6.237454]]}, "structure_after_relaxing_A": {"symbols": ["O", "O", "O", "O", "O", "O", "O", "O", "O", "O", "O", "O", "Zr", "Zr", "Zr", "Zr", "Pb", "Pb", "Pb", "Pb"], "cell": [[5.788, 0.0, 0.0], [0.0, 5.788, 0.0], [0.0, 0.0, 8.340194]], "positions": [[1.206936, 1.685132, 8.06367], [4.100936, 1.208868, 0.276524], [1.687064, 4.579132, 8.06367], [4.581064, 4.102868, 0.276524], [0.381571, 0.053357, 2.085049], [2.512429, 2.947357, 2.085049], [1.206936, 1.685132, 4.446622], [4.100936, 1.208868, 3.893573], [1.687064, 4.579132, 4.446622], [4.581064, 4.102868, 3.893573], [5.406429, -0.053357, 6.255146], [3.275571, 2.840643, 6.255146], [0.0, 0.0, -0.0], [2.894, 2.894, -0.0], [0.0, 0.0, 4.170097], [2.894, 2.894, 4.170097], [2.902297, -0.095013, 2.085049], [-0.008297, 2.798987, 2.085049], [2.885703, 0.095013, 6.255146], [0.008297, 2.989013, 6.255146]]}}], "superlattice": {"thicknesses_A": {"PbZrO₃": 22.9, "SrZr₀.₂₅Hf₀.₇₅O₃": 26.6}, "atoms_held": [1, 3, 6, 8, 11, 14, 17, 20, 23, 26, 29, 31, 34, 36, 39, 42, 45, 48, 51, 53, 56, 59, 63, 66, 70, 73, 76, 79, 82, 85, 89, 92, 95, 98, 102, 105, 108, 111, 115, 118], "structure_before_relaxing_A": {"symbols": ["O", "O", "O", "O", "O", "O", "O", "O", "O", "O", "O", "O", "O", "O", "O", "O", "O", "O", "O", "O", "O", "O", "O", "O", "O", "O", "O", "O", "O", "O", "O", "O", "O", "Zr", "Zr", "Zr", "Zr", "Zr", "Zr", "Zr", "Zr", "Zr", "Zr", "Zr", "Pb", "Pb", "Pb", "Pb", "Pb", "Pb", "Pb", "Pb", "Pb", "Pb", "Pb", "O", "O", "O", "O", "O", "O", "O", "O", "O", "O", "O", "O", "O", "O", "O", "O", "O", "O", "O", "O", "O", "O", "O", "O", "O", "O", "O", "O", "O", "O", "O", "O", "O", "O", "O", "O", "O", "O", "O", "Zr", "Zr", "Zr", "Hf", "Hf", "Hf", "Hf", "Hf", "Hf", "Hf", "Hf", "Hf", "Hf", "Sr", "Sr", "Sr", "Sr", "Sr", "Sr", "Sr", "Sr", "Sr", "Sr", "Sr", "Sr", "Sr"], "cell": [[5.788, 0.0, 0.0], [0.0, 5.788, 0.0], [-0.003331, -0.007329, 49.513878]], "positions": [[1.203605, 1.677803, 49.237353], [1.206936, 1.685132, 8.06367], [1.206936, 1.685132, 16.403864], [4.100936, 1.208868, 8.616718], [4.100936, 1.208868, 16.956912], [1.683733, 4.571803, 49.237353], [1.687064, 4.579132, 8.06367], [1.687064, 4.579132, 16.403864], [4.581064, 4.102868, 8.616718], [4.581064, 4.102868, 16.956912], [0.381571, 0.053357, 2.085049], [0.381571, 0.053357, 10.425243], [0.381571, 0.053357, 18.765437], [2.512429, 2.947357, 2.085049], [2.512429, 2.947357, 10.425243], [2.512429, 2.947357, 18.765437], [1.206936, 1.685132, 4.446622], [1.206936, 1.685132, 12.786816], [1.206936, 1.685132, 21.12701], [4.100936, 1.208868, 3.893573], [4.100936, 1.208868, 12.233767], [4.100936, 1.208868, 20.573961], [1.687064, 4.579132, 4.446622], [1.687064, 4.579132, 12.786816], [1.687064, 4.579132, 21.12701], [4.581064, 4.102868, 3.893573], [4.581064, 4.102868, 12.233767], [4.581064, 4.102868, 20.573961], [5.406429, 5.734643, 6.255146], [5.406429, 5.734643, 14.59534], [3.275571, 2.840643, 6.255146], [3.275571, 2.840643, 14.59534], [3.275571, 2.840643, 22.935534], [0.0, 0.0, -0.0], [0.0, 0.0, 8.340194], [0.0, 0.0, 16.680388], [2.894, 2.894, 8.340194], [2.894, 2.894, 16.680388], [0.0, 0.0, 4.170097], [0.0, 0.0, 12.510291], [0.0, 0.0, 20.850485], [2.894, 2.894, 4.170097], [2.894, 2.894, 12.510291], [2.894, 2.894, 20.850485], [2.902297, 5.692987, 2.085049], [2.902297, 5.692987, 10.425243], [2.902297, 5.692987, 18.765437], [5.779703, 2.798987, 2.085049], [5.779703, 2.798987, 10.425243], [5.779703, 2.798987, 18.765437], [2.885703, 0.095013, 6.255146], [2.885703, 0.095013, 14.59534], [0.008297, 2.989013, 6.255146], [0.008297, 2.989013, 14.59534], [0.008297, 2.989013, 22.935534], [1.249962, 1.655343, 24.675572], [1.248937, 1.653088, 32.853524], [1.247912, 1.650833, 41.031476], [4.131531, 1.247742, 25.282348], [4.130506, 1.245487, 33.4603], [4.129481, 1.243232, 41.638252], [4.131787, 1.248306, 0.302326], [1.655957, 4.539131, 24.677696], [1.654932, 4.536876, 32.855648], [1.653907, 4.534621, 41.0336], [4.537526, 4.131529, 25.284471], [4.536501, 4.129274, 33.462423], [4.535476, 4.127019, 41.640375], [4.537782, 4.132093, 0.304449], [0.409761, 0.090835, 27.033255], [0.408736, 0.08858, 35.211207], [0.407711, 0.086325, 43.389159], [2.487734, 2.980766, 27.025497], [2.486709, 2.978511, 35.203449], [2.485684, 2.976256, 43.381401], [1.265965, 1.626699, 29.372456], [1.26494, 1.624444, 37.550408], [1.263915, 1.622189, 45.72836], [4.159987, 1.264576, 28.767855], [4.158962, 1.262321, 36.945807], [4.157937, 1.260066, 45.123759], [1.626476, 4.520042, 29.370141], [1.625451, 4.517787, 37.548093], [1.624426, 4.515532, 45.726045], [4.520498, 4.157918, 28.765539], [4.519473, 4.155663, 36.943491], [4.518448, 4.153408, 45.121443], [5.377728, 5.696037, 22.926788], [5.376703, 5.693782, 31.10474], [5.375678, 5.691527, 39.282692], [5.374653, 5.689272, 47.460644], [3.298729, 2.803851, 31.112499], [3.297704, 2.801596, 39.290451], [3.296679, 2.799341, 47.468403], [-0.000256, -0.000564, 24.980022], [-0.001281, -0.002819, 33.157974], [-0.002306, -0.005074, 41.335926], [2.893744, 2.893436, 24.980022], [2.892719, 2.891181, 33.157974], [2.891694, 2.888926, 41.335926], [2.894, 2.894, 0.0], [-0.000768, -0.001691, 29.068998], [-0.001793, -0.003946, 37.24695], [-0.002818, -0.006201, 45.424902], [2.893232, 2.892309, 29.068998], [2.892207, 2.890054, 37.24695], [2.891182, 2.887799, 45.424902], [2.92494, 5.634005, 27.030158], [2.923915, 5.63175, 35.20811], [2.92289, 5.629495, 43.386062], [5.756476, 2.74114, 27.030861], [5.755451, 2.738885, 35.208813], [5.754426, 2.73663, 43.386765], [2.862548, 0.152867, 22.929886], [2.861523, 0.150612, 31.107838], [2.860498, 0.148357, 39.28579], [2.859473, 0.146102, 47.463742], [0.029987, 3.043477, 31.107135], [0.028962, 3.041222, 39.285087], [0.027937, 3.038967, 47.463039]]}, "structure_after_relaxing_A": {"symbols": ["O", "O", "O", "O", "O", "O", "O", "O", "O", "O", "O", "O", "O", "O", "O", "O", "O", "O", "O", "O", "O", "O", "O", "O", "O", "O", "O", "O", "O", "O", "O", "O", "O", "Zr", "Zr", "Zr", "Zr", "Zr", "Zr", "Zr", "Zr", "Zr", "Zr", "Zr", "Pb", "Pb", "Pb", "Pb", "Pb", "Pb", "Pb", "Pb", "Pb", "Pb", "Pb", "O", "O", "O", "O", "O", "O", "O", "O", "O", "O", "O", "O", "O", "O", "O", "O", "O", "O", "O", "O", "O", "O", "O", "O", "O", "O", "O", "O", "O", "O", "O", "O", "O", "O", "O", "O", "O", "O", "O", "Zr", "Zr", "Zr", "Hf", "Hf", "Hf", "Hf", "Hf", "Hf", "Hf", "Hf", "Hf", "Hf", "Sr", "Sr", "Sr", "Sr", "Sr", "Sr", "Sr", "Sr", "Sr", "Sr", "Sr", "Sr", "Sr"], "cell": [[5.788, 0.0, 0.0], [0.0, 5.788, 0.0], [-0.003331, -0.007329, 49.513878]], "positions": [[1.292261, 1.590543, 49.170505], [1.206936, 1.685132, 8.06367], [1.207002, 1.68322, 16.394211], [4.100936, 1.208868, 8.616718], [4.101495, 1.206377, 16.94238], [1.607748, 4.474455, 49.173452], [1.687064, 4.579132, 8.06367], [1.679422, 4.569701, 16.413895], [4.581064, 4.102868, 8.616718], [4.590093, 4.093389, 16.949681], [0.27902, -0.153517, 2.085765], [0.381571, 0.053357, 10.425243], [0.355937, 0.130098, 18.765311], [2.617279, 2.751166, 2.071169], [2.512429, 2.947357, 10.425243], [2.51665, 2.795162, 18.764106], [1.261023, 1.623715, 4.455185], [1.206936, 1.685132, 12.786816], [1.250937, 1.644159, 21.171199], [4.091775, 1.187281, 3.94049], [4.100936, 1.208868, 12.233767], [4.095536, 1.196553, 20.603759], [1.630918, 4.516696, 4.459285], [1.687064, 4.579132, 12.786816], [1.694477, 4.578396, 21.131754], [4.587038, 4.081474, 3.942986], [4.581064, 4.102868, 12.233767], [4.584976, 4.098747, 20.583122], [5.396973, 5.692243, 6.259141], [5.406429, 5.734643, 14.59534], [3.282224, 2.797563, 6.256328], [3.275571, 2.840643, 14.59534], [3.260092, 2.790749, 22.924583], [0.009217, 0.045022, -0.019209], [0.0, 0.0, 8.340194], [0.002678, -0.006249, 16.676792], [2.894, 2.894, 8.340194], [2.897719, 2.912668, 16.679627], [0.003215, 0.044863, 4.183352], [0.0, 0.0, 12.510291], [0.004068, -0.032883, 20.857134], [2.888355, 2.938655, 4.175981], [2.894, 2.894, 12.510291], [2.901448, 2.926727, 20.852929], [2.936392, 6.014189, 2.072431], [2.902297, 5.692987, 10.425243], [2.920082, 5.854482, 18.784821], [5.744279, 3.125018, 2.073129], [5.779703, 2.798987, 10.425243], [5.796866, 2.750801, 18.746037], [2.889716, 0.163141, 6.251266], [2.885703, 0.095013, 14.59534], [0.001909, 3.056331, 6.250868], [0.008297, 2.989013, 14.59534], [0.033444, 2.816017, 22.923086], [1.264336, 1.658838, 24.708357], [1.248937, 1.653088, 32.853524], [1.249072, 1.650458, 41.029821], [4.156462, 1.276133, 25.292499], [4.130506, 1.245487, 33.4603], [4.130968, 1.245315, 41.637494], [4.094489, 1.19628, 0.197725], [1.703824, 4.586437, 24.726146], [1.654932, 4.536876, 32.855648], [1.652807, 4.534312, 41.0321], [4.519434, 4.166057, 25.327932], [4.536501, 4.129274, 33.462423], [4.5343, 4.129233, 41.639805], [4.57468, 4.081098, 0.202578], [0.408733, 0.104605, 27.034299], [0.408736, 0.08858, 35.211207], [0.407949, 0.087777, 43.38631], [2.486406, 2.970232, 27.030204], [2.486709, 2.978511, 35.203449], [2.485884, 2.977248, 43.377865], [1.267331, 1.626291, 29.376196], [1.26494, 1.624444, 37.550408], [1.261341, 1.626985, 45.719755], [4.162189, 1.265599, 28.775903], [4.158962, 1.262321, 36.945807], [4.155295, 1.25867, 45.123408], [1.628803, 4.521556, 29.370001], [1.625451, 4.517787, 37.548093], [1.6274, 4.520032, 45.716512], [4.523441, 4.15622, 28.766307], [4.519473, 4.155663, 36.943491], [4.521516, 4.15284, 45.121244], [5.40044, 5.867304, 22.917101], [5.377074, 5.692463, 31.105642], [5.375678, 5.691527, 39.282692], [5.383566, 5.687885, 47.456855], [3.2993, 2.805429, 31.114411], [3.297704, 2.801596, 39.290451], [3.29035, 2.799198, 47.461496], [0.003808, -0.037204, 24.985039], [-0.001281, -0.002819, 33.157974], [-0.00241, -0.004157, 41.333267], [2.903034, 2.903089, 24.994594], [2.892719, 2.891181, 33.157974], [2.892064, 2.889716, 41.33315], [2.889628, 2.934358, -0.022708], [-0.000303, -0.003863, 29.070579], [-0.001793, -0.003946, 37.24695], [-0.000178, -0.002788, 45.418455], [2.894269, 2.893716, 29.071998], [2.892207, 2.890054, 37.24695], [2.889553, 2.890443, 45.417587], [2.924439, 5.64597, 27.029009], [2.923915, 5.63175, 35.20811], [2.9231, 5.630786, 43.38303], [5.756072, 2.721332, 27.035886], [5.755451, 2.738885, 35.208813], [5.754848, 2.738406, 43.383803], [2.869371, 0.164905, 22.925444], [2.86176, 0.151738, 31.107771], [2.860498, 0.148357, 39.28579], [2.864832, 0.156369, 47.459091], [0.029886, 3.042461, 31.107249], [0.028962, 3.041222, 39.285087], [0.025308, 3.0541, 47.459203]]}}, "run_times": ["r²SCAN relaxation of a strained layer in the DFT code, 4 runs (20 atoms): 30 to 83 s each on 16 vCPUs (AMD EPYC).", "r²SCAN bands and permittivity of a strained layer in the DFT code, 2 runs (20 atoms): 79 to 127 s each on 16 vCPUs (AMD EPYC).", "r²SCAN, HSE06, dielectric-dependent hybrid and spin–orbit levels of a strained layer in the DFT code, 2 runs (20 atoms): 101 to 160 s each on 16 vCPUs (AMD EPYC).", "r²SCAN relaxation of the superlattice (120 atoms): 386 s on 16 vCPUs (AMD EPYC)."]}